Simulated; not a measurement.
{"reaction": "Ti(OiPr)4 → TiH(OiPr)3 + Me2CO", "what": "β-Hydride elimination from OiPr in tetraisopropoxotitanium (TTIP), in the gas", "ligands": {"OiPr": "isopropoxo"}, "about": "Each species is calculated as one uncharged molecule in vacuum, in its lowest form found, whatever its form in a real solid, liquid or vapour. Molecules are chosen to fill series, and some have never been made.", "series": ["β-Hydride elimination from OiPr in M(OiPr)4, in the gas", "β-Hydride elimination from X in TiX4, in the gas", "β-Hydride elimination from OiPr in Ti(OiPr)3Z, in the gas", "β-Hydride elimination from OiPr in Ti(OiPr)Z3, in the gas"], "method": {"program": "The DFT code, in Gaussian basis sets, with all electrons and scalar relativity (X2C).", "structures": "Shapes, conformers and spins were searched with the learned potential OrbMol-v2. The lowest few of each spin were then relaxed in PBE0-D3(BJ), which also gave the harmonic vibrations. That used x2c-TZVPPall on C and H, and the energies' basis on other atoms.", "energies": "Single points on those structures, each with a search for lower electronic states, in x2c-TZVPPall (quadruple zeta from K on) with added diffuse functions, and with no counterpoise correction. Open shells are unrestricted, and so is a singlet where that lowers it. Each species has the spin that is lowest in ωB97M-V, which is the main method. ωB97M(2) is a double hybrid.", "thermal_terms": "An ideal gas at 1 bar, of rigid rotors with PBE0-D3(BJ)'s unscaled harmonic vibrations. The entropy of modes under about 100 cm⁻¹ is damped by Grimme's formula. Only one conformer counts, so entropies and free energies of floppy molecules are rough. All the methods share these terms, and the spin–orbit shift.", "charges_and_bond_orders": "Intrinsic charges and spin populations come from the DFT code's own form of intrinsic atomic orbitals, and bond orders are Wiberg–Mayer indices in similar orbitals.", "spin_orbit_coupling": "Only degenerate radicals' first-order lowering is counted, from their PBE0 orbitals, or for a free atom from the DFT code's built-in PBE atom."}, "check_against_measurements": "This kind of step is unchecked, as the check had no such case. On 16 measured enthalpies of reductive elimination (of H2, CH4, SiH4 or a halogen, mostly from groups 13 and 14), ωB97M-V is off by a mean of 11 kJ/mol (3.7%), and passes the marks that were set beforehand.", "check_of_the_search": "Of 139 random reactions that were searched again, with 2.5 times the effort and other random starts, 0 of 263 species and 2 of 32 saddles came out over 4 kJ/mol lower. The largest fall in a barrier was 41 kJ/mol (13%). The reaction enthalpies moved by a mean of 0.1 kJ/mol (0.04%). That leaves out 1 whose repeat hadn't ended.", "products_less_reactants": {"enthalpy_at_298_K_kJ_per_mol": {"ωB97M-V": 193.9, "PBE0-D3(BJ)": 204.1, "r²SCAN-D4": 206.2, "ωB97M(2)": 201.1}, "agreement": "The 4 values agree on its sign. They span 12 kJ/mol, or 6% of ωB97M-V's.", "its_parts_kJ_per_mol": {"ωB97M-V electronic energy": 212.9, "spin–orbit shift": 0.0, "PBE0-D3(BJ) zero-point energy": -21.1, "heating to 298 K": 2.0}, "PBE0-D3(BJ)_entropy_at_298_K_J_per_mol_K": 204, "ωB97M-V_Gibbs_energy_at_1_bar_kJ_per_mol": {"298 K": 133, "500 K": 90, "700 K": 48}, "D3(BJ)_dispersion's_part_of_PBE0's_value_kJ_per_mol": 21.7}, "barrier": {"path": "One step, in the reactant's spin, in which a hydrogen moves from the ligand's β carbon to the centre, through a four-membered ring. No other mechanism was searched, and one may be faster.", "search": "It's the lowest found in 48 tries with the learned potential OrbMol-v2, refined in PBE0-D3(BJ). Only the potential's own saddle, which lies close by, was followed downhill to both sides.", "check_against_measurements": "This reaction counts as unchecked, as the check had too few cases like it. A check on 9 measured activation energies (of β-hydride elimination from alkyls of B, Al and Ga, and of the decay of SiH4, Si2H6 and GeH4) missed its marks, as only 5 gave a saddle in PBE0. With ωB97M-V added for such saddles, 9 of the same cases give one, and ωB97M-V is off by a mean of 10 kJ/mol (6.3%), and most on Si2H6, whose saddle lies under its products. Its changes between like molecules are 83% off, and too few are clear for a verdict.", "notes": ["In enthalpy the saddle lies below the separate products, so parting those takes more than this barrier."], "from_the_separate_reactants_to_the_saddle_without_tunnelling": {"enthalpy_at_298_K_kJ_per_mol": {"ωB97M-V": 184.9, "PBE0-D3(BJ)": 196.0, "r²SCAN-D4": 187.9, "ωB97M(2)": 190.2}, "agreement": "The 4 values agree on its sign. They span 11 kJ/mol, or 6% of ωB97M-V's.", "its_parts_kJ_per_mol": {"ωB97M-V electronic energy": 201.9, "spin–orbit shift": 0.0, "PBE0-D3(BJ) zero-point energy": -17.1, "heating to 298 K": 0.1}, "PBE0-D3(BJ)_entropy_at_298_K_J_per_mol_K": 3, "ωB97M-V_Gibbs_energy_at_1_bar_kJ_per_mol": {"298 K": 184, "500 K": 182, "700 K": 180}, "D3(BJ)_dispersion's_part_of_PBE0's_value_kJ_per_mol": 2.2}, "saddle_in_PBE0-D3(BJ)": {"imaginary_wavenumber_cm⁻¹": 115, "breaking": [{"bond": "C–H", "length_Å": 2.111, "order": 0.1}, {"bond": "Ti–O", "length_Å": 2.284, "order": 0.21}], "forming": [{"bond": "Ti–H", "length_Å": 1.752, "order": 0.67}], "moving_hydrogen's_intrinsic_charge_e": -0.33, "centre's_intrinsic_charge_e": 1.38, "atoms_Å": "Ti 0.000 0.000 0.000; C -3.145 -1.954 0.091; C -2.073 -1.767 1.147; C -2.639 -1.812 2.553; O -1.433 -0.528 0.956; H -3.650 -2.914 0.216; H -2.705 -1.924 -0.907; H -3.888 -1.157 0.163; H -1.325 -2.564 1.035; H -3.121 -2.773 2.745; H -1.845 -1.672 3.288; H -3.378 -1.019 2.686; C -2.392 1.342 -2.286; C -0.935 1.763 -2.286; C -0.382 1.917 -3.690; O -0.157 0.825 -1.592; H -2.759 1.240 -1.263; H -2.506 0.380 -2.792; H -3.009 2.079 -2.803; H -0.850 2.723 -1.758; H -0.466 0.973 -4.234; H 0.671 2.201 -3.656; H -0.931 2.683 -4.241; C 2.551 -1.522 -1.962; C 1.354 -2.306 -1.458; C 0.384 -2.651 -2.572; O 0.680 -1.577 -0.464; H 3.114 -2.106 -2.693; H 2.216 -0.597 -2.437; H 3.213 -1.267 -1.135; H 1.708 -3.235 -0.992; H 0.014 -1.734 -3.036; H 0.872 -3.258 -3.336; H -0.467 -3.209 -2.178; C 1.629 3.074 1.264; C 0.447 2.221 1.608; C 0.302 1.785 3.035; O -0.481 2.081 0.809; H 2.544 2.690 1.712; H 1.737 3.154 0.185; H 1.446 4.073 1.677; H 1.387 0.440 0.976; H 0.036 2.671 3.623; H 1.238 1.392 3.428; H -0.493 1.049 3.122"}}, "rates": {"method": "Transition-state theory for this one path, with no tunnelling or recrossing. It's capped where the step or its reverse would outrun the collisions of hard spheres 5 Å across. It's the forward rate alone, in the high-pressure limit, so a small molecule at a reactor's pressure can be far slower, and a surface far faster. The rates aren't checked against measurements, and an error of 10 kJ/mol changes one 8-fold at 300 °C. The methods share their entropies, whose error can be tenfold too, and isn't in the spread.", "200 °C": {"log10_of_the_rate_per_s": {"ωB97M-V": -7.2, "PBE0-D3(BJ)": -8.4, "r²SCAN-D4": -7.5, "ωB97M(2)": -7.8}, "spread_across_methods_in_powers_of_ten": 1.2, "in_ωB97M-V": {"set_by": "the saddle", "ΔH_kJ_per_mol": 185, "log10_of_the_prefactor_of_exp(−ΔH/RT)_per_s": 13.3}}, "300 °C": {"log10_of_the_rate_per_s": {"ωB97M-V": -3.5, "PBE0-D3(BJ)": -4.5, "r²SCAN-D4": -3.8, "ωB97M(2)": -4.0}, "spread_across_methods_in_powers_of_ten": 1.0, "in_ωB97M-V": {"set_by": "the saddle", "ΔH_kJ_per_mol": 185, "log10_of_the_prefactor_of_exp(−ΔH/RT)_per_s": 13.4}}, "400 °C": {"log10_of_the_rate_per_s": {"ωB97M-V": -0.9, "PBE0-D3(BJ)": -1.7, "r²SCAN-D4": -1.1, "ωB97M(2)": -1.3}, "spread_across_methods_in_powers_of_ten": 0.9, "in_ωB97M-V": {"set_by": "the saddle", "ΔH_kJ_per_mol": 185, "log10_of_the_prefactor_of_exp(−ΔH/RT)_per_s": 13.5}}}, "species": [{"species": "Ti(OiPr)4", "name": "tetraisopropoxotitanium (TTIP)", "formula": "C12H28O4Ti", "spin": "singlet", "starts_relaxed": {"by the learned potential": 56, "by DFT, until clearly higher": 2}, "in_PBE0-D3(BJ)": {"bonds_to_the_centre": [{"ligand": "OiPr", "count": 4, "distances_Å": {"Ti–O": 1.792}, "bond_order": 0.98, "relaxed_force_constant_N_per_m": 344, "ligand's_intrinsic_charge_e": -0.37}], "angles_degrees": {"O–Ti–O": [108, 109, 110, 111]}, "centre's_charge_e": {"intrinsic": 1.48, "Bader": 2.32}, "dipole_moment_D": 1.73, "highest_filled_level_eV": -7.33, "orbital_gap_eV": 6.83, "zero_point_energy_kJ_per_mol": 1031.8, "entropy_at_298_K_J_per_mol_K": 687, "strongest_harmonic_infrared_bands_[cm⁻¹,km/mol]": [[626, 299], [1033, 577], [1175, 992], [1192, 406], [3129, 300]], "atoms_Å": "Ti 0.000 0.000 0.000; C -1.862 -3.023 0.758; C -2.476 -1.800 0.104; C -2.776 -2.026 -1.366; O -1.633 -0.690 0.260; H -2.532 -3.881 0.680; H -1.664 -2.831 1.813; H -0.916 -3.273 0.273; H -3.416 -1.559 0.619; H -3.481 -2.850 -1.496; H -3.209 -1.130 -1.812; H -1.857 -2.272 -1.905; C -1.978 2.315 -1.919; C -0.645 1.803 -2.430; C -0.793 0.951 -3.676; O 0.007 1.066 -1.431; H -1.836 2.925 -1.026; H -2.628 1.476 -1.659; H -2.476 2.921 -2.678; H -0.002 2.662 -2.665; H -1.430 0.089 -3.467; H 0.180 0.590 -4.010; H -1.245 1.527 -4.486; C 3.101 -0.879 -1.675; C 2.093 -1.902 -1.184; C 1.335 -2.549 -2.328; O 1.195 -1.304 -0.287; H 3.828 -1.343 -2.345; H 2.588 -0.080 -2.215; H 3.637 -0.438 -0.834; H 2.626 -2.684 -0.627; H 0.795 -1.788 -2.896; H 2.019 -3.064 -3.005; H 0.615 -3.275 -1.948; C 0.696 3.345 1.372; C 1.264 2.027 1.865; C 2.691 1.812 1.394; O 0.444 0.967 1.453; H 0.702 3.369 0.280; H -0.332 3.468 1.716; H 1.288 4.185 1.740; H 1.254 2.027 2.963; H 3.351 2.590 1.784; H 2.736 1.841 0.302; H 3.061 0.842 1.730"}}, {"species": "TiH(OiPr)3", "name": "hydridotriisopropoxotitanium", "formula": "C9H22O3Ti", "spin": "singlet", "starts_relaxed": {"by the learned potential": 48, "by DFT, until clearly higher": 2}, "in_PBE0-D3(BJ)": {"bonds_to_the_centre": [{"ligand": "H", "count": 1, "distances_Å": {"Ti–H": 1.704}, "bond_order": 0.84, "relaxed_force_constant_N_per_m": 170, "ligand's_intrinsic_charge_e": -0.32}, {"ligand": "OiPr", "count": 3, "distances_Å": {"Ti–O": 1.771}, "bond_order": 1.03, "relaxed_force_constant_N_per_m": 398, "ligand's_intrinsic_charge_e": -0.34}], "angles_degrees": {"H–Ti–O": [105, 106], "O–Ti–O": [113]}, "centre's_charge_e": {"intrinsic": 1.33, "Bader": 2.19}, "dipole_moment_D": 3.16, "highest_filled_level_eV": -7.63, "orbital_gap_eV": 7.0, "zero_point_energy_kJ_per_mol": 791.2, "entropy_at_298_K_J_per_mol_K": 595, "strongest_harmonic_infrared_bands_[cm⁻¹,km/mol]": [[675, 260], [1047, 372], [1176, 627], [1193, 199], [1733, 352]], "atoms_Å": "Ti 0.000 0.000 0.000; H 1.066 1.257 0.434; C -1.876 -2.038 2.366; C -0.362 -2.069 2.298; C 0.175 -3.458 2.017; O 0.099 -1.184 1.313; H -2.240 -2.681 3.169; H -2.303 -2.390 1.423; H -2.232 -1.023 2.544; H 0.043 -1.720 3.257; H 1.264 -3.442 1.958; H -0.119 -4.153 2.806; H -0.218 -3.829 1.067; C -3.765 -0.053 -0.706; C -2.777 1.091 -0.822; C -2.473 1.443 -2.264; O -1.595 0.761 -0.142; H -4.715 0.209 -1.175; H -3.371 -0.943 -1.203; H -3.951 -0.296 0.341; H -3.196 1.972 -0.320; H -1.757 2.265 -2.315; H -2.042 0.582 -2.780; H -3.383 1.742 -2.788; C 2.244 -2.369 -1.686; C 1.078 -1.671 -2.357; C -0.058 -2.625 -2.673; O 0.605 -0.630 -1.544; H 3.037 -1.655 -1.461; H 2.652 -3.148 -2.333; H 1.919 -2.829 -0.751; H 1.425 -1.212 -3.291; H 0.274 -3.410 -3.355; H -0.889 -2.093 -3.137; H -0.418 -3.097 -1.755"}}, {"species": "Me2CO", "name": "acetone", "formula": "C3H6O", "smiles": "CC(C)=O", "spin": "singlet"}], "run_times": ["search over shapes, conformers and spins, with the learned potential OrbMol-v2, 3 runs (10 to 45 atoms): 17 to 1,999 s each on 4 vCPUs (AMD EPYC, Intel Xeon).", "PBE0-D3(BJ) relaxations and vibrations, in the DFT code, 2 runs (35 to 45 atoms): 253 to 665 s each on 16 vCPUs (AMD EPYC).", "single points in four functionals, with PBE0's charges and bond orders, in the DFT code, 3 runs (35 to 45 atoms): 182 to 293 s each on 16 vCPUs (AMD EPYC).", "PBE0-D3(BJ) relaxations and vibrations, in the DFT code (10 atoms): 15 s on 4 vCPUs (AMD EPYC).", "single points in four functionals, with PBE0's charges and bond orders, in the DFT code (10 atoms): 29 s on 4 vCPUs (AMD EPYC).", "search for the saddle point, with the learned potential OrbMol-v2 (45 atoms): 2,352 s on 4 vCPUs (AMD EPYC).", "PBE0-D3(BJ) saddle search and vibrations, in the DFT code (45 atoms): 364 s on 16 vCPUs (AMD EPYC)."]}